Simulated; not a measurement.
{"series": "CH3C(C)NCCHN* → CH3C(C)NC* + HCN* on CoAl(110)", "what_changes": "the layer that covers the face", "about": "These values are gathered from the members' own records, and the series may have further members that aren't given here. A pair of members is compared in the methods that have both. The methods disagree on it if two put it in opposite orders, each by more than any stated margin, and it's otherwise too close to tell if one is within that margin. Signs are counted likewise. A percentage is null where the mean size is within the margin. Agreement between methods doesn't show that they're right.", "quantities": [{"quantity": "the top above the reactants, in eV", "methods_and_checks": ["Plane-wave PAW DFT. rev-vdW-DF2 made the structures and vibrations, from starts that learned potentials proposed, and r²SCAN+rVV10, optB88-vdW and RPBE are single points on those structures. optB88-vdW is close kin to rev-vdW-DF2, so their agreement shows little. RPBE has no dispersion, so it binds large fragments too weakly, to the slab and to each other. A star marks what is adsorbed. Energies are electronic, with no zero-point energy unless they say so. PET-MAD ran with D3 dispersion. A covered cell keeps its whole layer, and no barrier to getting through that is counted. Against 15 barriers of small molecules on Ru, Rh, Ir and NiAl, derived from measurements (three are those of functionals that match molecular beams, one of them RPBE), the mean absolute error was 0.41 eV (46% of the mean size) in rev-vdW-DF2, 0.50 (55%) in r²SCAN+rVV10, 0.35 (39%) in optB88-vdW and 0.16 (18%) in RPBE. On average rev-vdW-DF2 put the 7 from the gas 0.56 eV (77%) too low, the 5 splittings on the surface 0.29 eV (31%) too low and the 3 recombinations 0.28 eV (22%) too high. In rev-vdW-DF2, 29 differences between them of over 0.2 eV (0.87 on average) were 58% off, and 86% had the right sign. So rev-vdW-DF2 missed our pass mark (0.2 eV and 25%, with differences under 50% off and 85% right in sign). RPBE met it. Trends between faces are barely tested. No measured case had a halogen, a precursor or a large ligand, or was on Mo or a silicide. That check is of clean faces. Among spectators only two values were checked, water's binding among O on Ru and CO's barrier to burning among O on Rh (with 0.44 of a layer, against the measured 0.5), and the mean absolute error was 0.18 eV (20% of the mean size) in rev-vdW-DF2, 0.33 (37%) in r²SCAN+rVV10, 0.18 (21%) in optB88-vdW and 0.27 (30%) in RPBE. These are too few for a pass."], "members": [{"member": "none", "rev-vdW-DF2": 1.28, "r²SCAN+rVV10": 1.28, "optB88-vdW": 1.38, "RPBE": 1.17}, {"member": "I*, 2 in the cell, or 2.2 a nm²", "note": "Its own record lists doubts.", "rev-vdW-DF2": 1.41, "r²SCAN+rVV10": 1.52, "optB88-vdW": 1.47, "RPBE": 1.28}, {"member": "AlCl*, 3 in the cell, or 3.3 a nm²", "note": "Its own record lists doubts.", "rev-vdW-DF2": 1.31, "r²SCAN+rVV10": 1.35, "optB88-vdW": 1.37, "RPBE": 1.21}, {"member": "Al*, 13 in the cell, or 14.3 a nm²", "note": "Its own record lists doubts.", "rev-vdW-DF2": 1.85, "r²SCAN+rVV10": 1.72, "optB88-vdW": 1.85, "RPBE": 1.68}], "agreement": {"margin": 0.05, "all methods but RPBE": {"on_each_member's_sign": {"agree": 4, "disagree": 0}, "on_each_pair's_order": {"agree": 5, "disagree": 0, "too_close_to_tell": 1}}, "all methods": {"on_each_member's_sign": {"agree": 4, "disagree": 0}, "on_each_pair's_order": {"agree": 5, "disagree": 0, "too_close_to_tell": 1}}, "r²SCAN+rVV10 against rev-vdW-DF2": {"on_each_member's_sign": {"agree": 4, "disagree": 0}, "on_each_pair's_order": {"agree": 5, "disagree": 0, "too_close_to_tell": 1}, "mean_difference": 0.005, "mean_absolute_difference_as_percent_of_the_mean_size": 4.8, "mean_absolute_difference_in_changes_between_members_as_percent_of_their_mean_size": 42.0}, "optB88-vdW against rev-vdW-DF2": {"on_each_member's_sign": {"agree": 4, "disagree": 0}, "on_each_pair's_order": {"agree": 5, "disagree": 0, "too_close_to_tell": 1}, "mean_difference": 0.055, "mean_absolute_difference_as_percent_of_the_mean_size": 3.8, "mean_absolute_difference_in_changes_between_members_as_percent_of_their_mean_size": 16.6}, "RPBE against rev-vdW-DF2": {"on_each_member's_sign": {"agree": 4, "disagree": 0}, "on_each_pair's_order": {"agree": 5, "disagree": 0, "too_close_to_tell": 1}, "mean_difference": -0.128, "mean_absolute_difference_as_percent_of_the_mean_size": 8.7, "mean_absolute_difference_in_changes_between_members_as_percent_of_their_mean_size": 12.7}}}]}